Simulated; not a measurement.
{"formula": "SrLa2S2F4", "space_group": "I4/mmm", "property": "band gap", "method": {"name": "HSE06, without phonons or spin–orbit coupling, but for the values that name the coupling", "program": "dft", "known_error": "In our tests on 150 semiconductors to which it gave 1 to 4 eV, HSE06 missed the measured gap by 0.3 eV on average, and was up to about 1 eV too narrow in ionic ones."}, "notes": ["In our tests on 16 gaps under 4 eV, HSE06 with the coupling was 0.2 eV narrower than measured on average, and it can be 1 eV narrower in an ionic crystal.", "Coordinates of k are in the reciprocal axes of the conventional cell."], "values": {"band_gap_eV": 2.74, "gap_type": "direct", "valence_top_at": "zone-boundary point k = (0, 0, 1)", "conduction_bottom_at": "zone-boundary point k = (0, 0, 1)", "least_direct_gap_eV": 2.74, "band_gap_with_spin_orbit_eV": 2.69}, "structure": {"cell": {"a": 4.062, "c": 19.747}, "sites": [["Sr", "2a", 0, 0, 0], ["La", "4e", 0, 0, 0.345], ["S", "4e", 0, 0, 0.1966], ["F", "8g", 0, 0.5, 0.0726]], "relaxed_in": "r²SCAN", "starting_structure": "a calculated one, made by putting other elements into a structure from the Materials Project or the Crystallography Open Database and relaxing it with the learned potential PET-OMat"}, "ground_state": {"method": "r²SCAN", "program": "dft", "energy_above_hull_meV_per_atom": 1, "band_gap_eV": 2.23, "magnetic_order": "none"}, "notes_on_the_results": {"notes": ["The valence bands are as high at Γ, to within 0.01 eV.", "The gap with spin–orbit coupling is HSE06's, less the 0.05 eV that the coupling takes from the gap in r²SCAN on this structure."]}, "run_times": {"this_property": ["HSE06 single point with band energies (9 atoms, 64 k-points, bands at 2 k-points): 17 s on 16 vCPUs (AMD EPYC).", "r²SCAN+SOC single point with band energies (9 atoms, 64 k-points, with a search for the band edges over many further k-points): 16 s on 16 vCPUs (AMD EPYC).", "Together these used 8.8 vCPU-minutes.", "Of these, the runs added for a study of the band edges with spin–orbit coupling (methods run: r²SCAN+SOC) used 4.3 vCPU-minutes.", "A calculation may also rest on runs that weren't added for it."]}}